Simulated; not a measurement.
{"material": "amorphous SiO₂/largely crystalline HfO₂ with an oxide layer of 75% Po and 25% La", "family": "dipole layers between amorphous silica and largely crystalline hafnia", "design": {"dopant": "La", "codopant": "Po", "share": 75}, "added_cations_1e14_per_cm2": {"La": 1.81, "Po": 5.44}, "method": "Learned potentials made this structure. NEP89 quenched the two films, and PET-MAD relaxed them, and then, with every mass set to 25 u, melted the middle of the stack at 5000 K, held it at 3200 K for 4.5 ps, cooled it to 1400 K in 9 ps and then to 100 K, and relaxed it. r²SCAN at 500 eV (PAW, Γ point, dipole correction) then relaxed it for up to 12 steps, towards 0.12 eV/Å. Atoms tagged 0 stayed where the potentials put them, and those tagged 2 moved as one body. The undoped stacks' and crystalline oxides' values were calculated beforehand in the DFT code, with the same PAW files. A threshold shift is the vacuum step of a blank, which is the same stack with a layer of HfO₂, less this stack's.", "check_against_measurements": "This method missed its check: for six elements, differences between mean shifts were 0.32 V off, where 0.25 was allowed and predicting no change gives 0.44. That supports a large change's direction, and not its size. The other quantities are unchecked. No measured shift was compared for Po.", "limits": "There is no silicon channel, gate metal or fixed charge, and the layer was put at the interface by hand. The potentials have no explicit long-range electrostatics. PET-MAD's energies favour large dipoles more than r²SCAN's do, so it probably exaggerates differences between layers. The slab's free faces can set its gap. The melt's height is fixed by an assumed volume for each oxide, which the added thickness mostly repeats.", "note": "This is one small glass. Its step scatters from glass to glass by 0.6 to 1.2 V, depending on the layer, so only the mean of many is a prediction. A state's shares are as the DFT code divides it among the atoms, and another division would give other shares.", "zero_of_the_shifts": "The blank only adds HfO₂ to HfO₂, which should shift nothing, yet its vacuum step lies 0.26 ± 0.05 V from that of the stack with no layer, for an unknown cause. So the zero of these shifts is unsure by about that much, and those from the blank were mostly more negative than the measured ones.", "threshold_shift_of_all_cells_V": {"mean": -0.697, "standard_error": 0.066, "cells": 127, "mean_from_the_stack_with_no_layer": -0.438}, "r2SCAN": {"vacuum_step_hafnia_less_silica_eV": -0.72, "slab_gap_eV": 3.678, "highest_filled_state_shares": {"Si": 0.0, "O": 0.87, "Hf": 0.02, "Po": 0.09, "La": 0.02}, "lowest_empty_state_shares": {"Si": 0.01, "O": 0.48, "Hf": 0.05, "Po": 0.43, "La": 0.03}, "threshold_shift_V": -0.821, "largest_force_left_eV_per_angstrom": 0.165, "dopants": {"La": {"effective_coordination_number": 5.32, "oxygen_bond_angstrom": 2.39, "share_of_its_oxygens_on_Si": 0.25, "share_of_its_oxygens_on_Hf": 0.67}, "Po": {"effective_coordination_number": 3.8, "oxygen_bond_angstrom": 2.078, "share_of_its_oxygens_on_Si": 0.24, "share_of_its_oxygens_on_Hf": 0.62}}, "Si_O_Si_bridges": 43, "oxygens_on_one_Si": 10, "O_O_bonds": 0}, "structure_from_the_learned_potentials": {"cell_angstrom": [10.5, 10.5, 30.0], "elements": "Si O Si O O O O Si Si Si O Si Si O O O O O Si O O O Si Si O O Si O O Si Si O Si O O O O O Si O O Si O O O O O Si Si O O O O Si Si O O O O O O Si Si O O O O Si O Si O O O Hf Hf O Hf Hf O Hf Hf O O O O O O O O O Hf Hf Hf O O O O O O O Hf Hf Hf Hf O O O O Hf O O O Hf O O Hf O O O O O Hf O O O O O Hf O O O O Hf O Hf Hf Hf Hf O O O O O Hf Po O O O O O O O Po La O O Po Po O O O La Po O Po O O", "tags": "11111001000011011001110101010110000100111000010100101100000111001011101122211121121121111122211112121112121211111212221211212212111211111211122111111111111111111111111", "positions_angstrom": [[7.404, 6.823, 9.937], [0.394, 0.576, 12.395], [2.585, 6.749, 11.677], [1.712, 3.453, 11.876], [7.215, 0.395, 9.857], [4.228, 0.771, 6.068], [3.615, 0.023, 8.422], [10.419, 6.51, 10.211], [8.544, 1.323, 6.184], [1.654, 8.799, 6.688], [7.317, 7.693, 6.165], [6.32, 3.353, 6.22], [0.248, 10.125, 16.407], [7.263, 3.342, 10.154], [10.498, 6.438, 8.609], [6.761, 5.697, 10.896], [8.927, 7.144, 10.442], [3.289, 8.769, 6.519], [4.272, 9.977, 7.037], [6.538, 8.084, 10.509], [10.223, 2.393, 10.557], [3.743, 1.992, 12.944], [1.027, 1.058, 5.899], [5.896, 3.131, 9.239], [3.034, 5.487, 8.085], [5.075, 1.909, 9.912], [7.544, 6.204, 6.807], [4.835, 9.873, 10.546], [8.376, 9.32, 8.048], [5.81, 0.651, 10.619], [7.06, 4.228, 11.538], [3.107, 3.1, 7.194], [0.102, 6.146, 7.029], [7.594, 2.522, 5.635], [7.888, 10.376, 5.768], [10.359, 0.668, 15.198], [9.104, 5.886, 6.5], [1.35, 9.315, 8.23], [0.74, 3.652, 10.59], [9.738, 10.433, 10.0], [10.375, 5.004, 10.8], [2.081, 4.222, 7.729], [1.308, 1.248, 7.505], [0.946, 4.78, 6.722], [2.177, 1.953, 5.121], [3.667, 1.587, 18.083], [8.712, 1.345, 7.828], [5.315, 2.333, 12.956], [7.343, 9.203, 6.768], [6.665, 4.953, 6.227], [9.4, 4.125, 19.127], [1.139, 9.95, 5.641], [6.066, 1.072, 12.19], [3.989, 5.7, 9.344], [8.544, 0.18, 8.952], [5.803, 9.532, 7.16], [6.145, 2.661, 7.698], [0.892, 7.412, 6.379], [7.179, 6.339, 8.386], [0.223, 0.55, 17.762], [1.464, 3.708, 9.141], [0.259, 0.885, 10.826], [2.012, 0.276, 8.616], [4.918, 3.121, 5.383], [3.142, 5.555, 10.718], [10.025, 1.533, 5.539], [1.722, 0.715, 10.122], [4.896, 8.269, 10.509], [5.069, 4.511, 9.242], [3.613, 2.255, 5.894], [4.521, 7.252, 9.267], [8.024, 4.57, 12.79], [2.02, 9.63, 23.03], [9.026, 7.958, 24.16], [0.287, 5.522, 22.552], [9.381, 7.101, 18.546], [9.048, 2.594, 21.922], [8.68, 7.229, 16.611], [9.036, 4.532, 23.058], [5.548, 6.422, 16.724], [5.521, 7.858, 20.39], [7.277, 6.713, 24.288], [6.49, 5.812, 14.927], [7.292, 1.089, 21.807], [5.524, 1.566, 23.735], [2.067, 4.169, 19.101], [7.22, 8.897, 20.979], [7.557, 0.148, 15.243], [1.157, 7.268, 10.968], [5.6, 1.547, 20.043], [3.767, 0.231, 23.567], [7.268, 0.23, 23.579], [5.524, 7.967, 24.154], [3.733, 1.086, 21.711], [0.33, 6.246, 20.536], [9.828, 8.836, 16.482], [1.841, 1.405, 19.921], [3.779, 9.153, 24.87], [0.365, 8.914, 20.604], [9.027, 1.562, 23.751], [10.497, 0.297, 19.816], [2.644, 8.208, 17.062], [3.871, 0.325, 19.73], [3.787, 5.525, 22.551], [3.738, 6.334, 20.699], [2.026, 1.566, 23.733], [7.348, 6.336, 20.537], [2.015, 7.06, 22.354], [3.876, 5.124, 19.056], [3.73, 3.616, 21.447], [6.021, 8.559, 13.745], [4.386, 8.037, 16.163], [2.015, 2.562, 21.879], [5.537, 4.539, 23.048], [1.625, 6.746, 16.017], [0.266, 0.228, 23.578], [5.517, 7.059, 22.348], [3.776, 6.711, 24.291], [2.222, 6.876, 18.648], [0.272, 9.148, 24.879], [3.829, 8.946, 20.914], [7.21, 0.199, 19.975], [7.266, 9.151, 24.879], [1.771, 9.692, 16.12], [2.036, 4.536, 23.049], [0.277, 6.708, 24.297], [7.33, 3.621, 21.355], [7.292, 5.523, 22.55], [9.581, 5.491, 15.999], [0.906, 3.996, 14.663], [6.907, 8.128, 16.69], [5.526, 9.631, 23.018], [6.015, 9.446, 15.484], [0.193, 1.05, 21.77], [7.378, 4.198, 18.852], [8.934, 7.849, 20.398], [5.515, 2.631, 21.818], [2.023, 7.962, 24.159], [3.808, 7.849, 11.653], [2.931, 2.537, 15.605], [0.29, 3.576, 21.548], [9.029, 7.055, 22.352], [9.02, 9.626, 23.033], [2.161, 7.937, 20.41], [1.839, 2.351, 13.628], [8.92, 1.584, 20.0], [5.049, 6.909, 18.652], [5.492, 4.167, 19.52], [7.25, 2.957, 17.335], [8.724, 7.553, 14.443], [4.728, 0.347, 15.926], [5.575, 9.67, 19.193], [8.957, 0.253, 13.726], [1.64, 2.423, 17.62], [7.312, 5.683, 17.509], [5.894, 2.584, 14.448], [0.631, 6.019, 14.442], [0.332, 5.47, 18.61], [4.253, 4.951, 17.062], [2.363, 6.278, 13.186], [5.641, 3.69, 12.133], [8.029, 3.68, 15.18], [4.83, 2.278, 16.408], [8.83, 9.633, 19.274], [7.18, 6.898, 13.336], [8.749, 2.17, 13.572], [2.575, 9.379, 18.786]]}, "structure_after_r2SCAN": {"cell_angstrom": [10.5, 10.5, 30.0], "elements": "Si O Si O O O O Si Si Si O Si Si O O O O O Si O O O Si Si O O Si O O Si Si O Si O O O O O Si O O Si O O O O O Si Si O O O O Si Si O O O O O O Si Si O O O O Si O Si O O O Hf Hf O Hf Hf O Hf Hf O O O O O O O O O Hf Hf Hf O O O O O O O Hf Hf Hf Hf O O O O Hf O O O Hf O O Hf O O O O O Hf O O O O O Hf O O O O Hf O Hf Hf Hf Hf O O O O O Hf Po O O O O O O O Po La O O Po Po O O O La Po O Po O O", "tags": "11111001000011011001110101010110000100111000010100101100000111001011101122211121121121111122211112121112121211111212221211212212111211111211122111111111111111111111111", "positions_angstrom": [[7.411, 6.787, 9.942], [0.354, 0.531, 12.369], [2.575, 6.758, 11.663], [1.672, 3.375, 11.893], [7.216, 0.388, 9.848], [4.228, 0.771, 6.068], [3.615, 0.023, 8.422], [10.425, 6.498, 10.208], [8.544, 1.323, 6.184], [1.654, 8.799, 6.688], [7.317, 7.693, 6.165], [6.32, 3.353, 6.22], [0.266, 9.72, 16.376], [7.261, 3.279, 10.125], [10.498, 6.438, 8.609], [6.814, 5.62, 10.879], [8.928, 7.117, 10.461], [3.289, 8.769, 6.519], [4.272, 9.977, 7.037], [6.536, 8.023, 10.545], [10.204, 2.379, 10.527], [3.753, 1.971, 12.886], [1.027, 1.058, 5.899], [5.877, 3.112, 9.234], [3.034, 5.487, 8.085], [5.062, 1.892, 9.912], [7.544, 6.204, 6.807], [4.863, 9.852, 10.531], [8.376, 9.32, 8.048], [5.819, 0.641, 10.615], [7.101, 4.141, 11.519], [3.107, 3.1, 7.194], [0.102, 6.146, 7.029], [7.594, 2.522, 5.635], [7.888, 10.376, 5.768], [10.422, 0.236, 15.141], [9.104, 5.886, 6.5], [1.35, 9.315, 8.23], [0.746, 3.621, 10.592], [9.738, 10.411, 9.982], [10.41, 4.998, 10.811], [2.081, 4.222, 7.729], [1.308, 1.248, 7.505], [0.946, 4.78, 6.722], [2.177, 1.953, 5.121], [3.739, 1.009, 18.026], [8.712, 1.345, 7.828], [5.324, 2.287, 12.962], [7.343, 9.203, 6.768], [6.665, 4.953, 6.227], [9.377, 3.603, 18.914], [1.139, 9.95, 5.641], [6.099, 1.048, 12.181], [3.985, 5.692, 9.347], [8.544, 0.18, 8.952], [5.803, 9.532, 7.16], [6.145, 2.661, 7.698], [0.892, 7.412, 6.379], [7.179, 6.339, 8.386], [0.11, 0.108, 17.742], [1.47, 3.703, 9.141], [0.244, 0.872, 10.813], [2.012, 0.276, 8.616], [4.918, 3.121, 5.383], [3.137, 5.553, 10.719], [10.025, 1.533, 5.539], [1.716, 0.719, 10.118], [4.904, 8.251, 10.516], [5.062, 4.499, 9.251], [3.613, 2.255, 5.894], [4.527, 7.239, 9.27], [8.099, 4.44, 12.74], [2.009, 9.014, 22.97], [9.014, 7.342, 24.1], [0.275, 4.906, 22.492], [9.394, 6.604, 18.492], [9.037, 1.99, 21.868], [8.689, 6.863, 16.587], [9.024, 3.916, 22.998], [5.563, 6.106, 16.67], [5.457, 7.35, 20.377], [7.265, 6.097, 24.228], [6.532, 5.618, 14.861], [7.277, 0.502, 21.762], [5.513, 0.95, 23.674], [2.068, 3.682, 18.918], [7.201, 8.3, 20.911], [7.601, -0.159, 15.277], [1.15, 7.279, 10.951], [5.604, 1.025, 20.002], [3.756, -0.385, 23.507], [7.257, -0.386, 23.519], [5.512, 7.351, 24.094], [3.732, 0.508, 21.67], [0.333, 5.671, 20.466], [9.924, 8.39, 16.472], [1.835, 0.898, 19.89], [3.767, 8.537, 24.81], [0.332, 8.334, 20.599], [9.015, 0.946, 23.69], [10.5, -0.281, 19.778], [2.636, 7.819, 17.036], [3.857, -0.184, 19.691], [3.775, 4.909, 22.49], [3.711, 5.767, 20.634], [2.014, 0.95, 23.672], [7.4, 5.667, 20.418], [2.004, 6.443, 22.294], [3.827, 4.708, 18.879], [3.724, 3.011, 21.428], [6.127, 8.362, 13.672], [4.396, 7.738, 16.143], [2.0, 1.977, 21.847], [5.525, 3.923, 22.987], [1.614, 6.457, 15.938], [0.254, -0.388, 23.517], [5.506, 6.442, 22.288], [3.765, 6.095, 24.231], [2.235, 6.391, 18.563], [0.26, 8.532, 24.819], [3.788, 8.392, 20.88], [7.204, -0.354, 19.926], [7.254, 8.535, 24.819], [1.831, 9.395, 16.175], [2.024, 3.92, 22.989], [0.265, 6.091, 24.237], [7.311, 3.046, 21.253], [7.28, 4.907, 22.49], [9.624, 5.177, 15.913], [1.19, 3.844, 14.657], [6.935, 7.802, 16.656], [5.514, 9.015, 22.958], [6.029, 9.132, 15.449], [0.187, 0.462, 21.722], [7.322, 3.844, 18.9], [8.94, 7.286, 20.359], [5.494, 2.022, 21.805], [2.011, 7.346, 24.099], [3.793, 7.858, 11.64], [2.905, 2.131, 15.602], [0.27, 2.992, 21.466], [9.018, 6.439, 22.292], [9.008, 9.01, 22.973], [2.125, 7.361, 20.377], [1.86, 2.17, 13.591], [8.921, 1.011, 19.969], [5.051, 6.483, 18.602], [5.394, 3.702, 19.374], [7.131, 2.603, 17.326], [8.804, 7.289, 14.396], [4.777, 0.091, 15.683], [5.539, 9.148, 19.165], [8.928, 0.081, 13.759], [1.676, 1.829, 17.605], [7.312, 5.273, 17.409], [5.858, 2.477, 14.476], [0.649, 5.761, 14.363], [0.307, 4.964, 18.508], [4.276, 4.612, 16.89], [2.334, 6.304, 13.167], [5.678, 3.653, 12.155], [7.947, 3.48, 15.315], [4.831, 1.939, 16.406], [8.828, 9.076, 19.247], [7.264, 6.676, 13.3], [8.849, 2.006, 13.801], [2.462, 8.908, 18.809]]}, "run_times": ["melt and quench of 2 cells with the learned potential PET-MAD, 64 runs (167 atoms): 2,121 to 5,614 s each on 4 vCPUs (AMD EPYC, Intel Xeon).", "r²SCAN relaxation, 128 runs (167 atoms): 525 to 2,650 s each on 16 vCPUs (AMD EPYC, Intel Xeon).", "HSE06 single point, 4 runs (167 atoms): 605 to 1,013 s each on 16 vCPUs (AMD EPYC)."]}